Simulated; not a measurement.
{"formula": "VF4", "space_group": "C2/m", "property": "magnetic ground state among collinear orders", "method": {"name": "r²SCAN+U+rVV10 (U = 1 eV on V)", "program": "dft", "known_error": "On oxides and halides with a U in our tests, it told rightly whether a magnet has a net moment or is an antiferromagnet in 158 of 184, missed measured ordered moments by 0.3 μB on average, and gave an order to 10 of 11 that really have none. Its competing phases and elements may have used any of our builds. Put on one zero, their energies agreed within 0.13 meV per atom in nine of ten, but about one magnetic run in fifty ended in another state."}, "notes": ["The moments are spins alone, and a site's is that within a sphere whose radius is about 0.4 of its atom's shortest bond.", "A label such as F1 counts that element's sites, in the structure's order.", "In our tests on five chlorides and bromides, the gap in r²SCAN with a U was up to 1.5 eV too narrow. We have tested no fluoride, whose gap may be several eV too narrow.", "A U can give moments to a compound with one d electron that really has none, as it does the metal SrVO₃, and VO₂, whose ions really pair."], "caution": "Some of these results are doubtful; see the notes after them.", "structure": {"cell": {"a": 9.806, "b": 3.018, "c": 4.617, "beta": 116.52}, "sites": [["V", "2a", 0, 0, 0], ["F", "4i", 0.1173, 0, 0.4125], ["F", "4i", 0.3882, 0, 0.051]], "relaxed_in": "r²SCAN+U+rVV10 (U = 1 eV on V)", "starting_structure": "a calculated one from the Materials Project"}, "values": {"magnetic_order": "ferromagnetic", "kind_of_order_is_decided_in_this_method": false, "net_moment_μB_per_formula_unit": 1.0, "magnetisation_T": 0.19, "site_moments_μB": {"V": 0.77, "F1": -0.05}, "list_of_orders": [{"order": "spins opposed in none of the V–V pairs at 3.02 Å, none at 4.62 Å and all at 5.13 Å", "energy_meV_per_magnetic_atom": 0.0}, {"order": "spins opposed in none of the V–V pairs at 3.02 Å, none at 4.62 Å and half at 5.13 Å", "energy_meV_per_magnetic_atom": 0.0}, {"order": "spins opposed in none of the V–V pairs at 3.02 Å, all at 4.62 Å and all at 5.13 Å", "energy_meV_per_magnetic_atom": 0.0}, {"order": "parallel spins", "energy_meV_per_magnetic_atom": 0}, {"order": "spins opposed in all of the V–V pairs at 3.02 Å, none at 4.62 Å and half at 5.13 Å", "energy_meV_per_magnetic_atom": 10.2}]}, "ground_state": {"method": "r²SCAN+U+rVV10", "program": "dft", "energy_above_hull_meV_per_atom": 52}, "notes_on_the_results": {"notes": ["By their coarse meshes of k-points, the list's energies can be several meV off.", "The crystal's relaxation began in space group Pc with 10 atoms in the primitive cell, and ended within 0.03 Å of the higher symmetry of space group C2/m.", "The crystal lies 52 meV per atom above another structure of this formula, a measured one (COD 1539645) in space group P2_1/c.", "The magnetic order is undecided, since the lowest states are too close to rank with confidence. One of them has opposed spins and no net moment, and the values are for another.", "This is the lowest state found from 16 collinear starts. The list's distances and energies, per V, are from rougher runs with fewer k-points, on the structure relaxed from parallel spins. With the two compared states relaxed and with the full k-points, the best other state lies within 0.1 meV per V of it. The list leaves out further states, from 0.0 up.", "The electrons with a U may settle in several states, and this is the lowest that a search found in this cell."]}}